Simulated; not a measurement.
{"series": "Crystals in Pm-3n with 6 Mo and 2 X in the primitive cell: Hall coefficients", "what_changes": "the element X, and at times its site or the structure's type", "about": "These values are gathered from the members' own records, and the series may have further members that aren't given here. A pair of members is compared in the methods that have both. The methods disagree on it if two put it in opposite orders, each by more than any stated margin, and it's otherwise too close to tell if one is within that margin. Signs are counted likewise. A percentage is null where the mean size is within the margin. Agreement between methods doesn't show that they're right.", "quantities": [{"quantity": "the mean weak-field Hall coefficient at 295 K, for equal mean free paths, in 1e-10 m³/C", "methods_and_checks": ["Plane-wave PAW DFT, on perfect crystals at zero pressure, some of which may really be disordered, or stable only at another pressure or temperature. The main method is r²SCAN. Every method takes the main one's 0 K lattice. The transport is semiclassical, and the scattering isn't calculated: all states are assumed to have equal paths. The mean is a third of the Hall tensor's trace, and is negative for electrons. Our Hall coefficients missed their lab check, which was fixed beforehand for equal paths. In 15 nonmagnetic compounds at room temperature, two of them silicides and none an aluminide, the main method's differed from the measured ones by a median 59%, with one sign wrong, and 5 of 14 elements' signs were wrong too. For equal times the compounds' differed by 57%, with no sign wrong. With the phonons' own scattering they differed by 39%, with no sign wrong, in the 14 that gave a value. Most of the measurements are of films or were read off figures, and three doubtful ones were left out. Other studies of three of our worst misses, which we looked for only afterwards, differ from those used by up to tenfold and lie nearer to ours, so these figures may overstate our errors up to twofold."], "members": [{"member": "Mo3Al (Pm-3n)", "note": "In HSE06 the program warned of a possible lower state, with a gap or unpaired spins, though true metals can get that warning too. None was searched for. The mean Hall coefficient's sign depends on the scattering: r²SCAN's for equal paths is the opposite of that for the phonons' own scattering in r²SCAN, and so may be wrong.", "r²SCAN": -1.8, "PBEsol": -1.49, "LAK": -2.06, "HSE06": -2.03, "r²SCAN with spin–orbit coupling": -1.8}, {"member": "Mo3Si (Pm-3n)", "note": "In HSE06 the program warned of a possible lower state, with a gap or unpaired spins, though true metals can get that warning too. None was searched for. The mean Hall coefficient's sign depends on the scattering: r²SCAN's for equal paths is the opposite of that for equal times and the phonons' own scattering in r²SCAN, and so may be wrong. In r²SCAN its bands' parts of the mean Hall coefficient for equal paths nearly cancel, so unequal scattering could change even its sign.", "r²SCAN": -0.604, "PBEsol": -0.479, "LAK": -0.648, "HSE06": -0.548, "r²SCAN with spin–orbit coupling": -0.495}, {"member": "Mo3Ga (Pm-3n)", "note": "In HSE06 the program warned of a possible lower state, with a gap or unpaired spins, though true metals can get that warning too. None was searched for.", "r²SCAN": -2.08, "PBEsol": -2.12, "LAK": -2.24, "HSE06": -2.23, "r²SCAN with spin–orbit coupling": -2.21}, {"member": "Mo3Ge (Pm-3n)", "note": "In HSE06 the program warned of a possible lower state, with a gap or unpaired spins, though true metals can get that warning too. None was searched for. The mean Hall coefficient's sign depends on the scattering: r²SCAN's for equal paths is the opposite of that for equal times and the phonons' own scattering in r²SCAN, and so may be wrong. In r²SCAN its bands' parts of the mean Hall coefficient for equal paths nearly cancel, so unequal scattering could change even its sign.", "r²SCAN": -0.496, "PBEsol": -0.561, "LAK": -0.419, "HSE06": -0.314, "r²SCAN with spin–orbit coupling": -0.393}, {"member": "Mo3Sn (Pm-3n)", "note": "In HSE06 the program warned of a possible lower state, with a gap or unpaired spins, though true metals can get that warning too. None was searched for. The mean Hall coefficient's sign depends on the scattering: r²SCAN's for equal paths is the opposite of that for equal times and the phonons' own scattering in r²SCAN, and so may be wrong. In r²SCAN its bands' parts of the mean Hall coefficient for equal paths nearly cancel, so unequal scattering could change even its sign.", "r²SCAN": -0.188, "PBEsol": -0.291, "LAK": -0.104, "HSE06": 0.031, "r²SCAN with spin–orbit coupling": -0.155}, {"member": "Mo3Os (Pm-3n)", "note": "In HSE06 the program warned of a possible lower state, with a gap or unpaired spins, though true metals can get that warning too. None was searched for. The mean Hall coefficient's sign depends on the scattering: r²SCAN's for equal paths is the opposite of that for equal times, and so may be wrong. In r²SCAN its bands' parts of the mean Hall coefficient for equal paths nearly cancel, so unequal scattering could change even its sign.", "r²SCAN": 0.015, "PBEsol": -0.452, "LAK": 0.182, "HSE06": 0.275, "r²SCAN with spin–orbit coupling": -0.223}, {"member": "Mo3Ir (Pm-3n)", "note": "In HSE06 the program warned of a possible lower state, with a gap or unpaired spins, though true metals can get that warning too. None was searched for. Its lattice has imaginary harmonic phonons at 295 K in r²SCAN, of up to 6.4i meV. Whether the real crystal keeps this structure wasn't calculated. In r²SCAN the program warned that its phonons hadn't converged with their meshes. The mean Hall coefficient's sign depends on the scattering: r²SCAN's for equal paths is the opposite of that for equal times, and so may be wrong. In r²SCAN its bands' parts of the mean Hall coefficient for equal paths nearly cancel, so unequal scattering could change even its sign.", "r²SCAN": 0.496, "PBEsol": 0.604, "LAK": 0.113, "HSE06": -0.18, "r²SCAN with spin–orbit coupling": -0.252}, {"member": "Mo3Pt (Pm-3n)", "note": "In HSE06 the program warned of a possible lower state, with a gap or unpaired spins, though true metals can get that warning too. None was searched for. Its lattice has imaginary harmonic phonons at 295 K in r²SCAN, of up to 4.2i meV. Whether the real crystal keeps this structure wasn't calculated. In r²SCAN its bands' parts of the mean Hall coefficient for equal paths nearly cancel, so unequal scattering could change even its sign.", "r²SCAN": -0.472, "PBEsol": -0.374, "LAK": -0.364, "HSE06": -0.249, "r²SCAN with spin–orbit coupling": -0.312}], "agreement": {"margin": 0.05, "all methods": {"on_each_member's_sign": {"agree": 5, "disagree": 2, "too_close_to_tell": 1}, "on_each_pair's_order": {"agree": 21, "disagree": 5, "too_close_to_tell": 2}}, "PBEsol against r²SCAN": {"on_each_member's_sign": {"agree": 7, "disagree": 0, "too_close_to_tell": 1}, "on_each_pair's_order": {"agree": 23, "disagree": 3, "too_close_to_tell": 2}, "mean_difference": -0.00425, "mean_absolute_difference_as_percent_of_the_mean_size": 21.4, "mean_absolute_difference_in_changes_between_members_as_percent_of_their_mean_size": 25.5}, "LAK against r²SCAN": {"on_each_member's_sign": {"agree": 7, "disagree": 0, "too_close_to_tell": 1}, "on_each_pair's_order": {"agree": 26, "disagree": 1, "too_close_to_tell": 1}, "mean_difference": -0.0514, "mean_absolute_difference_as_percent_of_the_mean_size": 20.9, "mean_absolute_difference_in_changes_between_members_as_percent_of_their_mean_size": 23.1}, "HSE06 against r²SCAN": {"on_each_member's_sign": {"agree": 5, "disagree": 1, "too_close_to_tell": 2}, "on_each_pair's_order": {"agree": 25, "disagree": 2, "too_close_to_tell": 1}, "mean_difference": -0.0145, "mean_absolute_difference_as_percent_of_the_mean_size": 32.5, "mean_absolute_difference_in_changes_between_members_as_percent_of_their_mean_size": 35.4}, "r²SCAN with spin–orbit coupling against r²SCAN": {"on_each_member's_sign": {"agree": 6, "disagree": 1, "too_close_to_tell": 1}, "on_each_pair's_order": {"agree": 24, "disagree": 2, "too_close_to_tell": 2}, "mean_difference": -0.0889, "mean_absolute_difference_as_percent_of_the_mean_size": 24.7, "mean_absolute_difference_in_changes_between_members_as_percent_of_their_mean_size": 31.1}}}, {"quantity": "the mean weak-field Hall coefficient at 295 K, for equal relaxation times, in 1e-10 m³/C", "methods_and_checks": ["Plane-wave PAW DFT, on perfect crystals at zero pressure, some of which may really be disordered, or stable only at another pressure or temperature. The main method is r²SCAN. Every method takes the main one's 0 K lattice. The transport is semiclassical, and the scattering isn't calculated: all states are assumed to have equal times. The mean is a third of the Hall tensor's trace, and is negative for electrons. Our Hall coefficients missed their lab check, which was fixed beforehand for equal paths. In 15 nonmagnetic compounds at room temperature, two of them silicides and none an aluminide, the main method's differed from the measured ones by a median 59%, with one sign wrong, and 5 of 14 elements' signs were wrong too. For equal times the compounds' differed by 57%, with no sign wrong. With the phonons' own scattering they differed by 39%, with no sign wrong, in the 14 that gave a value. Most of the measurements are of films or were read off figures, and three doubtful ones were left out. Other studies of three of our worst misses, which we looked for only afterwards, differ from those used by up to tenfold and lie nearer to ours, so these figures may overstate our errors up to twofold."], "members": [{"member": "Mo3Al (Pm-3n)", "note": "In HSE06 the program warned of a possible lower state, with a gap or unpaired spins, though true metals can get that warning too. None was searched for. The mean Hall coefficient's sign depends on the scattering: r²SCAN's for equal paths is the opposite of that for the phonons' own scattering in r²SCAN, and so may be wrong.", "r²SCAN": -0.035, "PBEsol": 0.214, "LAK": -0.346, "HSE06": -0.367, "r²SCAN with spin–orbit coupling": -0.115}, {"member": "Mo3Si (Pm-3n)", "note": "In HSE06 the program warned of a possible lower state, with a gap or unpaired spins, though true metals can get that warning too. None was searched for. The mean Hall coefficient's sign depends on the scattering: r²SCAN's for equal paths is the opposite of that for equal times and the phonons' own scattering in r²SCAN, and so may be wrong. In r²SCAN its bands' parts of the mean Hall coefficient for equal paths nearly cancel, so unequal scattering could change even its sign.", "r²SCAN": 0.163, "PBEsol": 0.171, "LAK": 0.146, "HSE06": 0.441, "r²SCAN with spin–orbit coupling": 0.297}, {"member": "Mo3Ga (Pm-3n)", "note": "In HSE06 the program warned of a possible lower state, with a gap or unpaired spins, though true metals can get that warning too. None was searched for.", "r²SCAN": -0.719, "PBEsol": -0.352, "LAK": -1.27, "HSE06": -1.11, "r²SCAN with spin–orbit coupling": -0.877}, {"member": "Mo3Ge (Pm-3n)", "note": "In HSE06 the program warned of a possible lower state, with a gap or unpaired spins, though true metals can get that warning too. None was searched for. The mean Hall coefficient's sign depends on the scattering: r²SCAN's for equal paths is the opposite of that for equal times and the phonons' own scattering in r²SCAN, and so may be wrong. In r²SCAN its bands' parts of the mean Hall coefficient for equal paths nearly cancel, so unequal scattering could change even its sign.", "r²SCAN": 0.236, "PBEsol": 0.24, "LAK": 0.302, "HSE06": 0.615, "r²SCAN with spin–orbit coupling": 0.572}, {"member": "Mo3Sn (Pm-3n)", "note": "In HSE06 the program warned of a possible lower state, with a gap or unpaired spins, though true metals can get that warning too. None was searched for. The mean Hall coefficient's sign depends on the scattering: r²SCAN's for equal paths is the opposite of that for equal times and the phonons' own scattering in r²SCAN, and so may be wrong. In r²SCAN its bands' parts of the mean Hall coefficient for equal paths nearly cancel, so unequal scattering could change even its sign.", "r²SCAN": 0.751, "PBEsol": 0.624, "LAK": 0.833, "HSE06": 1.06, "r²SCAN with spin–orbit coupling": 0.948}, {"member": "Mo3Os (Pm-3n)", "note": "In HSE06 the program warned of a possible lower state, with a gap or unpaired spins, though true metals can get that warning too. None was searched for. The mean Hall coefficient's sign depends on the scattering: r²SCAN's for equal paths is the opposite of that for equal times, and so may be wrong. In r²SCAN its bands' parts of the mean Hall coefficient for equal paths nearly cancel, so unequal scattering could change even its sign.", "r²SCAN": -0.471, "PBEsol": -1.06, "LAK": 0.479, "HSE06": 0.892, "r²SCAN with spin–orbit coupling": -0.257}, {"member": "Mo3Ir (Pm-3n)", "note": "In HSE06 the program warned of a possible lower state, with a gap or unpaired spins, though true metals can get that warning too. None was searched for. Its lattice has imaginary harmonic phonons at 295 K in r²SCAN, of up to 6.4i meV. Whether the real crystal keeps this structure wasn't calculated. In r²SCAN the program warned that its phonons hadn't converged with their meshes. The mean Hall coefficient's sign depends on the scattering: r²SCAN's for equal paths is the opposite of that for equal times, and so may be wrong. In r²SCAN its bands' parts of the mean Hall coefficient for equal paths nearly cancel, so unequal scattering could change even its sign.", "r²SCAN": -0.428, "PBEsol": -0.204, "LAK": -1.99, "HSE06": -2.41, "r²SCAN with spin–orbit coupling": -1.14}, {"member": "Mo3Pt (Pm-3n)", "note": "In HSE06 the program warned of a possible lower state, with a gap or unpaired spins, though true metals can get that warning too. None was searched for. Its lattice has imaginary harmonic phonons at 295 K in r²SCAN, of up to 4.2i meV. Whether the real crystal keeps this structure wasn't calculated. In r²SCAN its bands' parts of the mean Hall coefficient for equal paths nearly cancel, so unequal scattering could change even its sign.", "r²SCAN": -1.61, "PBEsol": -1.22, "LAK": -1.65, "HSE06": -1.8, "r²SCAN with spin–orbit coupling": -1.37}], "agreement": {"margin": 0.05, "all methods": {"on_each_member's_sign": {"agree": 6, "disagree": 2}, "on_each_pair's_order": {"agree": 19, "disagree": 7, "too_close_to_tell": 2}}, "PBEsol against r²SCAN": {"on_each_member's_sign": {"agree": 7, "disagree": 0, "too_close_to_tell": 1}, "on_each_pair's_order": {"agree": 24, "disagree": 1, "too_close_to_tell": 3}, "mean_difference": 0.0658, "mean_absolute_difference_as_percent_of_the_mean_size": 44.4, "mean_absolute_difference_in_changes_between_members_as_percent_of_their_mean_size": 43.5}, "LAK against r²SCAN": {"on_each_member's_sign": {"agree": 6, "disagree": 1, "too_close_to_tell": 1}, "on_each_pair's_order": {"agree": 22, "disagree": 5, "too_close_to_tell": 1}, "mean_difference": -0.173, "mean_absolute_difference_as_percent_of_the_mean_size": 81.1, "mean_absolute_difference_in_changes_between_members_as_percent_of_their_mean_size": 92.8}, "HSE06 against r²SCAN": {"on_each_member's_sign": {"agree": 6, "disagree": 1, "too_close_to_tell": 1}, "on_each_pair's_order": {"agree": 22, "disagree": 5, "too_close_to_tell": 1}, "mean_difference": -0.0708, "mean_absolute_difference_as_percent_of_the_mean_size": 118.4, "mean_absolute_difference_in_changes_between_members_as_percent_of_their_mean_size": 125.7}, "r²SCAN with spin–orbit coupling against r²SCAN": {"on_each_member's_sign": {"agree": 7, "disagree": 0, "too_close_to_tell": 1}, "on_each_pair's_order": {"agree": 26, "disagree": 1, "too_close_to_tell": 1}, "mean_difference": 0.0214, "mean_absolute_difference_as_percent_of_the_mean_size": 46.9, "mean_absolute_difference_in_changes_between_members_as_percent_of_their_mean_size": 43.5}}}, {"quantity": "the mean weak-field Hall coefficient at 295 K, for the phonons' own scattering, in 1e-10 m³/C", "methods_and_checks": ["Plane-wave PAW DFT, on perfect crystals at zero pressure, some of which may really be disordered, or stable only at another pressure or temperature. The main method is r²SCAN. The linearised Boltzmann equation was solved at 295 K, at each functional's own 0 K lattice and without spin–orbit coupling, with harmonic phonons and their couplings from density-functional perturbation theory. It leaves out thermal expansion, anharmonicity, defects and all other scattering. The mean is a third of the Hall tensor's trace, and is negative for electrons. Our Hall coefficients missed their lab check, which was fixed beforehand for equal paths. In 15 nonmagnetic compounds at room temperature, two of them silicides and none an aluminide, the main method's differed from the measured ones by a median 59%, with one sign wrong, and 5 of 14 elements' signs were wrong too. For equal times the compounds' differed by 57%, with no sign wrong. With the phonons' own scattering they differed by 39%, with no sign wrong, in the 14 that gave a value. Most of the measurements are of films or were read off figures, and three doubtful ones were left out. Other studies of three of our worst misses, which we looked for only afterwards, differ from those used by up to tenfold and lie nearer to ours, so these figures may overstate our errors up to twofold."], "members": [{"member": "Mo3Al (Pm-3n)", "note": "In HSE06 the program warned of a possible lower state, with a gap or unpaired spins, though true metals can get that warning too. None was searched for. In r²SCAN the program puts the Hall tensor's numerical error at over 5%.", "r²SCAN": 0.102}, {"member": "Mo3Si (Pm-3n)", "note": "In HSE06 the program warned of a possible lower state, with a gap or unpaired spins, though true metals can get that warning too. None was searched for.", "r²SCAN": 0.583}, {"member": "Mo3Ga (Pm-3n)", "note": "In HSE06 the program warned of a possible lower state, with a gap or unpaired spins, though true metals can get that warning too. None was searched for.", "r²SCAN": -0.537}, {"member": "Mo3Ge (Pm-3n)", "note": "In HSE06 the program warned of a possible lower state, with a gap or unpaired spins, though true metals can get that warning too. None was searched for.", "r²SCAN": 0.54}, {"member": "Mo3Sn (Pm-3n)", "note": "In HSE06 the program warned of a possible lower state, with a gap or unpaired spins, though true metals can get that warning too. None was searched for.", "r²SCAN": 0.883}, {"member": "Mo3Ir (Pm-3n)", "note": "In HSE06 the program warned of a possible lower state, with a gap or unpaired spins, though true metals can get that warning too. None was searched for. Its lattice has imaginary harmonic phonons at 295 K in r²SCAN, of up to 6.4i meV. Whether the real crystal keeps this structure wasn't calculated. In r²SCAN the program warned that its phonons hadn't converged with their meshes. There's no value in r²SCAN."}, {"member": "Mo3Pt (Pm-3n)", "note": "In HSE06 the program warned of a possible lower state, with a gap or unpaired spins, though true metals can get that warning too. None was searched for. Its lattice has imaginary harmonic phonons at 295 K in r²SCAN, of up to 4.2i meV. Whether the real crystal keeps this structure wasn't calculated. There's no value in r²SCAN."}]}, {"quantity": "the transverse magnetoresistance at 295 K, in 10 T and for a path of 10 nm, in %", "methods_and_checks": ["Plane-wave PAW DFT, on perfect crystals at zero pressure, some of which may really be disordered, or stable only at another pressure or temperature. The main method is r²SCAN. Every method takes the main one's 0 K lattice. The transport is semiclassical, and the scattering isn't calculated: all states are assumed to have equal paths. It's a mean over three axes at right angles, and has no lab check."], "members": [{"member": "Mo3Al (Pm-3n)", "note": "In HSE06 the program warned of a possible lower state, with a gap or unpaired spins, though true metals can get that warning too. None was searched for.", "r²SCAN": 1.6, "PBEsol": 1.6, "LAK": 1.7, "HSE06": 1.6, "r²SCAN with spin–orbit coupling": 1.5}, {"member": "Mo3Si (Pm-3n)", "note": "In HSE06 the program warned of a possible lower state, with a gap or unpaired spins, though true metals can get that warning too. None was searched for.", "r²SCAN": 1.8, "PBEsol": 1.6, "LAK": 1.9, "HSE06": 2.0, "r²SCAN with spin–orbit coupling": 1.6}, {"member": "Mo3Ga (Pm-3n)", "note": "In HSE06 the program warned of a possible lower state, with a gap or unpaired spins, though true metals can get that warning too. None was searched for.", "r²SCAN": 1.5, "PBEsol": 1.6, "LAK": 1.4, "HSE06": 1.5, "r²SCAN with spin–orbit coupling": 1.4}, {"member": "Mo3Ge (Pm-3n)", "note": "In HSE06 the program warned of a possible lower state, with a gap or unpaired spins, though true metals can get that warning too. None was searched for.", "r²SCAN": 2.2, "PBEsol": 2.1, "LAK": 2.1, "HSE06": 2.0, "r²SCAN with spin–orbit coupling": 2.0}, {"member": "Mo3Sn (Pm-3n)", "note": "In HSE06 the program warned of a possible lower state, with a gap or unpaired spins, though true metals can get that warning too. None was searched for.", "r²SCAN": 1.9, "PBEsol": 2.2, "LAK": 1.5, "HSE06": 1.3, "r²SCAN with spin–orbit coupling": 1.7}, {"member": "Mo3Os (Pm-3n)", "note": "In HSE06 the program warned of a possible lower state, with a gap or unpaired spins, though true metals can get that warning too. None was searched for.", "r²SCAN": 3.7, "PBEsol": 3.6, "LAK": 4.1, "HSE06": 4.5, "r²SCAN with spin–orbit coupling": 3.2}, {"member": "Mo3Ir (Pm-3n)", "note": "In HSE06 the program warned of a possible lower state, with a gap or unpaired spins, though true metals can get that warning too. None was searched for. Its lattice has imaginary harmonic phonons at 295 K in r²SCAN, of up to 6.4i meV. Whether the real crystal keeps this structure wasn't calculated. In r²SCAN the program warned that its phonons hadn't converged with their meshes.", "r²SCAN": 4.2, "PBEsol": 3.9, "LAK": 4.4, "HSE06": 4.2, "r²SCAN with spin–orbit coupling": 2.9}, {"member": "Mo3Pt (Pm-3n)", "note": "In HSE06 the program warned of a possible lower state, with a gap or unpaired spins, though true metals can get that warning too. None was searched for. Its lattice has imaginary harmonic phonons at 295 K in r²SCAN, of up to 4.2i meV. Whether the real crystal keeps this structure wasn't calculated.", "r²SCAN": 4.3, "PBEsol": 4.2, "LAK": 4.2, "HSE06": 4.1, "r²SCAN with spin–orbit coupling": 3.6}], "agreement": {"margin": 0.01, "all methods": {"on_each_member's_sign": {"agree": 8, "disagree": 0}, "on_each_pair's_order": {"agree": 17, "disagree": 7, "too_close_to_tell": 4}}, "PBEsol against r²SCAN": {"on_each_member's_sign": {"agree": 8, "disagree": 0}, "on_each_pair's_order": {"agree": 24, "disagree": 1, "too_close_to_tell": 3}, "mean_difference": -0.05, "mean_absolute_difference_as_percent_of_the_mean_size": 5.7, "mean_absolute_difference_in_changes_between_members_as_percent_of_their_mean_size": 15.5}, "LAK against r²SCAN": {"on_each_member's_sign": {"agree": 8, "disagree": 0}, "on_each_pair's_order": {"agree": 25, "disagree": 3}, "mean_difference": 0.0125, "mean_absolute_difference_as_percent_of_the_mean_size": 7.1, "mean_absolute_difference_in_changes_between_members_as_percent_of_their_mean_size": 20.5}, "HSE06 against r²SCAN": {"on_each_member's_sign": {"agree": 8, "disagree": 0}, "on_each_pair's_order": {"agree": 21, "disagree": 6, "too_close_to_tell": 1}, "mean_difference": 0.0, "mean_absolute_difference_as_percent_of_the_mean_size": 9.4, "mean_absolute_difference_in_changes_between_members_as_percent_of_their_mean_size": 32.1}, "r²SCAN with spin–orbit coupling against r²SCAN": {"on_each_member's_sign": {"agree": 8, "disagree": 0}, "on_each_pair's_order": {"agree": 27, "disagree": 1}, "mean_difference": -0.413, "mean_absolute_difference_as_percent_of_the_mean_size": 15.6, "mean_absolute_difference_in_changes_between_members_as_percent_of_their_mean_size": 31.9}}}]}